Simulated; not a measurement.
{"formula": "V2Co2Ir2ZnAl", "space_group": "P-4m2", "property": "optical response and colour of a metal", "method": {"name": "r²SCAN", "program": "dft", "known_error": "In our tests on 21 metals, its reflectance near 633 nm missed the measured one by 4 percentage points in the median, but by 19 to 28 in copper, TiN and AuAl₂, and in an earlier test by 38 in VN."}, "notes": ["The spectrum is that of independent particles, without local fields or spin–orbit coupling. The free electrons' damping isn't calculated, but taken as 0.1 eV. The transitions between bands are smeared by 0.1 eV, and their lifetimes, which would smooth peaks and dips, are left out.", "A reflectance is a flat surface's at normal incidence, and the colour is that of its mirror reflection in daylight. They and ε are means over polarisations. The film is free-standing and has that mean ε, and the sunlight is AM1.5G. The sphere is far smaller than the wavelength, and a value for a range is a mean over photon energy.", "These are the figures of the magnetic order that is given, and can change much with that order. The plasma energy and colour can be far off if the moments are false.", "The lowest plasmon is taken as the first energy at which ε₁ rises through zero with an ε₂ under 2, or under 5 if that zero is sharp. The strongest peak of energy loss can lie far higher. Over 8 eV ε₁ often grazes zero, so the plasmon can be many eV wide, and another zero could have counted. Its energy hasn't been tested against measurement.", "The remaining notes are on the crystal's structure and ground state.", "r²SCAN can give a metal moments that are too large, or that the real one lacks, and can choose the wrong order."], "structure": {"cell": {"a": 4.174, "c": 5.912}, "sites": [["V", "1a", 0, 0, 0], ["V", "1c", 0.5, 0.5, 0.5], ["Co", "2g", 0, 0.5, 0.2462], ["Ir", "2g", 0, 0.5, 0.7434], ["Zn", "1b", 0.5, 0.5, 0], ["Al", "1d", 0, 0, 0.5]], "relaxed_in": "r²SCAN", "starting_structure": "a calculated one from the Open Quantum Materials Database"}, "values": {"unscreened_plasma_energy_of_free_electrons_eV": 2.14, "least_unscreened_plasma_energy_over_polarisations_eV": 1.8, "polarisation_of_plasmon_and_onset": "across c", "lowest_plasmon_eV": 17.9, "interband_onset_eV": null, "reflectance_percent": {"450 nm": 58, "550 nm": 61, "633 nm": 54, "650 nm": 54}, "permittivity_at_633_nm": {"ε1": 23, "ε2": 27}, "interband_ε2": {"0.5 eV": 20, "0.75 eV": 26, "1 eV": 33, "1.25 eV": 30, "1.5 eV": 23, "2 eV": 28, "3 eV": 23, "5 eV": 10}, "colour_CIELAB": {"L*": 81, "a*": -4, "b*": 1, "C*": 4}, "sunlight_absorbed_by_an_opaque_piece_percent": 44, "daylight_through_a_10_nm_film_percent": 11, "width_of_hyperbolic_range_eV": 0.0, "absorption_of_a_small_sphere_in_water_um2_per_um3": {"400 to 700 nm": 8.1, "700 to 1350 nm": 3.1}, "mean_interband_ε2_from_800_to_2500_nm": 27}, "ground_state": {"method": "r²SCAN", "program": "dft", "energy_above_hull_meV_per_atom": 0, "magnetic_order": "antiferromagnetic"}, "notes_on_the_results": {"notes": ["The free electrons' plasma energy is 2.14 eV (2.3 across c and 1.8 along c). The plasmon is given for light polarised across c, where the crystal conducts best. That polarisation's ε₁ first rises through zero at 0.34 eV, but with an ε₂ of 32 that is too damped to count as a plasmon. The lowest zero that is sharp, or has little loss, is the plasmon at 17.90 eV.", "Up to 8 eV, the mean ε₂ of the transitions between bands has local peaks of 32 at 1.1 eV and 39 at 2.2 eV. For light polarised across c, the ε₂ of the transitions between bands is already over 1 at 0.3 eV, the lowest energy that is looked at, so no onset is given. A clear window, in which it stays under 1 just above the plasmon, is looked for only where the plasmon lies under 5 eV.", "The absorption of a small sphere of it in water has no strong, clear peak between 0.5 and 5 eV, but rises to 52 μm² per μm³ by 5 eV. The sphere's plasmon needs ε₁ near −3.5 and a small ε₂.", "From 2.47 eV to 2.70 eV, ε₁ is negative for one polarisation and positive for another. But to count as hyperbolic it has to be larger in size than ε₂ in both, and no such range is 0.05 eV wide. Within that stretch it comes nearest at 2.56 eV, where ε is 2.1 + 28i across c and −0.81 + 31i along c."]}, "run_times": {"this_property": ["r²SCAN single point with independent-particle optics (8 atoms, 864 k-points, 120 bands, k·p interpolation between the k-points, spin-polarised): 72 s on 16 vCPUs (AMD EPYC)."]}}